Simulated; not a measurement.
{"formula": "Cs4BaF6", "space_group": "R-3c", "property": "refractive index and optical absorption", "method": {"name": "r²SCAN by independent particles, moved to HSE06's gap, without excitons, local fields, phonons or spin–orbit coupling", "program": "dft", "known_error": "In our tests on 54 crystals with direct gaps over 1.2 eV, it missed the refractive index measured below the gap by 3% on average, while Abbe numbers were about a quarter too high, and absorption near the edge was often only half the measured."}, "notes": ["The onsets rest on HSE06's gap, which is too narrow in such halides, and leave out excitons, which lower a real edge and so take back part of that error. In our tests on five, that gap lay from 1.5 eV under the measured edge of absorption to 0.3 above it.", "The remaining notes are on the crystal's structure and ground state.", "The gap of a halide in r²SCAN is typically 25 to 35% too narrow, by our tests."], "values": {"refractive_index_at_long_wavelengths": 1.51, "electronic_permittivity": 2.27, "refractive_index_at_589_nm": 1.52, "birefringence_at_long_wavelengths": 0.005, "birefringence_at_589_nm": 0.006, "abbe_number": 77, "onset_of_direct_absorption_at_1_per_μm_eV": 7.75, "onset_above_band_gap_eV": 0.29, "onset_of_direct_absorption_at_10_per_μm_eV": 8.65, "direct_absorption_at_589_nm_per_μm": 0, "efficiency_of_an_ideal_solar_cell_0.5_μm_thick_by_direct_absorption_percent": 0.0}, "structure": {"cell": {"a": 11.637, "c": 14.596}, "sites": [["Cs", "6a", 0, 0, 0.25], ["Cs", "18e", 0.3561, 0, 0.25], ["Ba", "6b", 0, 0, 0], ["F", "36f", 0.0261, 0.1886, 0.3959]], "relaxed_in": "r²SCAN", "starting_structure": "a calculated one from the Alexandria database"}, "ground_state": {"method": "r²SCAN", "program": "dft", "energy_above_hull_meV_per_atom": 54, "magnetic_order": "none"}, "notes_on_the_results": {"notes": ["Every transition is moved up by 1.15 eV, which makes the least direct gap 7.48 eV, as in HSE06. That is also its band gap, to within 0.02 eV.", "The transition across r²SCAN's least direct gap, at Γ, is forbidden or nearly so: its Kane energy 2|p|²/m is under 0.01 eV. The first transition at that point whose mean Kane energy is 1 eV or more lies 0.22 eV higher.", "Some polarisation reaches 1 per μm at 7.71 eV, and at 7.82 eV all of them do, a spread of 0.11 eV. By axis, it is first reached at 7.82 eV across c and 7.71 eV along c.", "Up to 14 eV, the mean ε₂, smoothed by 0.1 eV, has a peak of 2.4 at 10.1 eV."]}, "run_times": {"this_property": ["HSE06 single point with band energies (22 atoms, 3×3×3 k-mesh, bands at 4 k-points): 54 s on 16 vCPUs (Intel Xeon).", "r²SCAN single point with independent-particle optics (22 atoms, 32 k-points, 210 bands, k·p interpolation between the k-points): 1.7 min on 4 vCPUs (Intel Xeon).", "r²SCAN single point with independent-particle optics (22 atoms, 32 k-points, 1 k-point for the optics, 75 empty bands): 35 s on 4 vCPUs (Intel Xeon).", "Together these used 24 vCPU-minutes."]}}